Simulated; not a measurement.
{"formula": "Ag2ZnGeS4", "space_group": "I-4", "property": "point defect", "of": {"defect": "interstitial H"}, "method": {"name": "HSE06 supercell at one k-point, with the atoms held where r²SCAN left them after a search in PBEsol, and corrected for its size", "program": "VASP 6.6.1, with our DFT code for the band gap and the permittivities, and pydefect 0.10.1 for the correction", "known_error": "Hydrogen's levels were 0.09 eV from measured ones on average in eight semiconductors."}, "notes": ["Charges from +1 to −3 were calculated, in a supercell of 48 atoms whose images lie 10.5 Å apart. There, at one mean-value k-point, away from Γ, VASP relaxed 17 defect structures with PBEsol, and then, with r²SCAN, the best at each charge that the defect held. A relaxation stops, often at its first step in the second functional, once it is predicted to gain under 4 meV more in the first or 8 meV in the second, and that gain is counted. One that runs out of steps may have up to 50 meV left. The size correction (after Kumagai and Oba) uses a static permittivity of 9.1 to 9.2 by axis.", "Only its likeliest places were calculated, so a lower one may have been missed. Only the nearest neighbours are listed, so longer bonds may be left out.", "The remaining notes are on the crystal's structure and ground state.", "r²SCAN puts Cu's and Ag's filled d levels too high, so such a compound's gap is typically 0.6 to 1.1 eV too narrow, and can close."], "values": {"host_band_gap_eV": 2.16, "stable_charges": [1, -1], "transition_levels": [{"charges": "+1/-1", "above_valence_band_eV": 1.78, "below_conduction_band_eV": 0.38}]}, "structure": {"cell": {"a": 5.743, "c": 10.414}, "sites": [["Ag", "2a", 0, 0, 0], ["Ag", "2c", 0, 0.5, 0.25], ["Zn", "2b", 0, 0, 0.5], ["Ge", "2d", 0, 0.5, 0.75], ["S", "8g", 0.2101, 0.2598, 0.6275]], "relaxed_in": "r²SCAN", "starting_structure": "a calculated one from the Materials Project"}, "ground_state": {"method": "r²SCAN", "program": "our DFT code", "energy_above_hull_meV_per_atom": 0, "magnetic_order": "none"}, "notes_on_the_results": {"notes": ["VASP then ran HSE06 on four of the defect's structures and on the perfect cell, with the atoms held. Those are the states that were stable in r²SCAN or might become so, and the hybrid hasn't tested any other charge. The valence-band top is the perfect cell's highest level, moved by r²SCAN's step from its k-point to the true top, and the gap of 2.2 eV is HSE06's by our DFT code.", "As the Fermi level rises through the gap, the defect's charge goes from +1 to −1. (+1/−1) lies 1.78 eV above the valence-band top and 0.38 eV below the conduction-band bottom. It takes more than one electron at once (negative U), and there the charge 0 lies 0.34 eV higher by a hydrogen-like estimate.", "Counting from the valence-band top, the study from r²SCAN's energies, in the same gap, has (+1/−1) at 1.65 eV.", "At a charge of +1, it has 1 S at 1.36 Å, and one Ag atom has moved 0.8 Å away from it. At a charge of −1, it has 1 Ge at 1.59 Å."]}, "run_times": {"this_property": ["Our DFT code, r²SCAN single point (8 atoms, 4×4×4 k-mesh): 9 s on 4 vCPUs (Intel Xeon Platinum 8375C).", "Our DFT code, HSE06 single point with band energies (8 atoms, 5×5×5 k-mesh, bands at 2 k-points): 73 s on 16 vCPUs (AMD EPYC).", "Our DFT code, r²SCAN single point with band energies (8 atoms, 5×5×5 k-mesh, bands at 4 k-points): 8 s on 4 vCPUs (AMD EPYC).", "Our DFT code, r²SCAN DFPT Γ-point phonons, permittivity and Born charges with their ground state (8 atoms, 128 k-points, further k-points of its own for the field's response): 2.9 min on 4 vCPUs (Intel Xeon Platinum 8375C).", "pydefect, finite-size charge corrections, 25 runs: 2 to 3 s each on 4 vCPUs, summing to 55 s.", "Its runs, timed or not, include those on the perfect crystal, and the semilocal search for the defect's structures."]}}